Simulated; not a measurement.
{"formula": "CoSb3", "space_group": "Im-3", "property": "the elastic constants, and the bulk, shear and Young's moduli, in HSE06", "method": {"name": "small strains in HSE06, starting from the crystal as relaxed in HSE06", "program": "dft", "run_in": "HSE06", "as_run": ["The DFT code strained the relaxed crystal in HSE06. Its stresses are corrected for a coarse k-mesh by runs of r²SCAN."], "in_general": "The crystal is relaxed in HSE06, with D3 dispersion if its ground state is in HSE06+D3 or has layers, chains or molecules, and strained slightly along each independent direction, in its magnetic order. Each cell's atoms are relaxed on a coarse k-mesh, and r²SCAN's change of stress on a fine one corrects for that, except in magnetic, correlated or nearly gapless insulators. The moduli are Hill's means at 0 K. The DFT code relaxes the crystal and each strained cell's atoms, and gives the stresses. Our own scripts combine them and fit the constants."}, "notes": ["The DFT code strained the relaxed crystal in HSE06. Its stresses are corrected for a coarse k-mesh by runs of r²SCAN."], "structure": {"cell": {"a": 9.006}, "sites": [["Co", "8c", 0.25, 0.25, 0.25], ["Sb", "24g", 0, 0.158, 0.3351]], "relaxed_in": "HSE06", "starting_structure": "a measured one from the Crystallography Open Database"}, "values": {"bulk_modulus_in_HSE06_in_GPa": 94, "shear_modulus_in_HSE06_in_GPa": 70, "Young's_modulus_in_HSE06_in_GPa": 167}, "notes_on_the_results": {"notes": ["Elastic constants in GPa (atoms relaxed under strains of about 1%): C₁₁ = 209, C₁₂ = 36.7, C₄₄ = 60.3.", "A polycrystal, by Hill's mean: bulk modulus 94.0 GPa, shear modulus 69.6 GPa, Young's modulus 167 GPa, Poisson's ratio 0.20.", "Held at the hybrid's lattice and not its own, and with its atoms relaxed, r²SCAN gives a bulk modulus of 99.7 GPa and a shear modulus of 68.1 GPa."]}, "run_times": {"this_calculation": ["r²SCAN relaxation in a fixed cell for the elastic constants, 3 runs (16 atoms, 8×8×8 k-mesh): from 38 s to 5.1 min (both of those: 5 steps) on 16 vCPUs, summing to 10 min.", "HSE06 relaxation in a fixed cell for the elastic constants, 2 runs (16 atoms, 2×2×2 k-mesh, 4 steps): 2.2 to 2.4 min each on 16 vCPUs (AMD EPYC).", "r²SCAN single point for the elastic constants, 2 runs (16 atoms, 2×2×2 k-mesh): 7 to 8 s each on 4 vCPUs (AMD EPYC).", "r²SCAN single point for the elastic constants, 2 runs (16 atoms, 8×8×8 k-mesh): 29 to 31 s each on 16 vCPUs (AMD EPYC).", "Together these used 4.3 vCPU-hours."]}}